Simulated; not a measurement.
{"title": "Co-reactant's ligand exchange, on α-cristobalite SiO₂(101) with 4.9 single silanols per nm²: first MoCl₅ binds at O–H and loses Cl as HCl; and in this step MeOH replaces the grafted group's Cl with OMe, releasing HCl", "sort": "co-reactant's ligand exchange", "process": "Steps of this sort occur in a co-reactant's half-cycle of atomic layer deposition. These molecules and this surface are one of many combinations that were calculated for comparison, and need not be a working process.", "equation": "O–MoCl₄* + MeOH → O–MoCl₃(OMe)* + HCl", "notation": "A star marks what is bound to the surface. The atoms before a grafted atom count the surface's hydrogens that its ligands have taken, and it may be bonded to more.", "surface": "α-cristobalite SiO₂(101) with 4.9 single silanols per nm², carrying the product of O–H* + MoCl₅ → O–MoCl₄* + HCl. Its Mo atom is bonded to one O of the face's own", "molecules": ["MoCl₅, molybdenum pentachloride", "MeOH, methanol", "HCl, hydrogen chloride"], "series": [{"series": "on α-cristobalite SiO₂(101) with 4.9 single silanols per nm²: first MCl₅ binds at O–H and loses Cl as HCl; and in this step MeOH replaces the grafted group's Cl with OMe, releasing HCl", "what_changes": "the central atom M", "here": "Mo"}, {"series": "on α-cristobalite SiO₂(101) with 4.9 single silanols per nm²: first a precursor of Mo binds at O–H and loses Cl as HCl; and in this step MeOH replaces the grafted group's Cl with OMe, releasing HCl", "what_changes": "the rest of the precursor", "here": "MoCl₅"}, {"series": "on α-cristobalite SiO₂(101) with 4.9 single silanols per nm²: first MoCl₅ binds at O–H and loses Cl as HCl; and in this step HY replaces the grafted group's Cl with Y, releasing HCl", "what_changes": "the molecule HY", "here": "MeOH"}], "method": {"slab": "The slab was cut from the bulk crystal, with two sheets of tetrahedra. Its lowest layers are held at the bulk's places, and their cut bonds are capped with H. Its top was annealed with the learned potential PET-MAD-S 1.6, and r²SCAN+rVV10 then chose among several forms. The cell has r²SCAN+rVV10's own lattice constants. For this record DFT relaxed all but the 40 held atoms of the slab's 116 (MoSi₃₂H₁₅O₆₄Cl₄), in a periodic cell of 12.86 by 12.86 Å at 99° (1.63 nm²) that is 27.5 Å high.", "dft": "Plane-wave PAW DFT in our DFT code, with a cutoff of 540 eV (around which the plane waves fade out), the Γ point alone, Gaussian smearing of 0.01 eV and a dipole correction. Each gas is one molecule in a box, at the same cutoff. Structures were converged on r²SCAN+rVV10's own forces, to 0.03 eV/Å unless a doubt says otherwise, by our optimiser, in which a learned potential only chooses the next point. Each energy is then a single point with a search for lower electronic states, magnetic ones included. The values in HSE06-D3(BJ), rev-vdW-DF2 and RPBE are such single points on r²SCAN+rVV10's structures, and not those methods' own minima or saddles. RPBE has no dispersion term, so can put a state that dispersion binds, as it does a large adsorbed molecule, far too high.", "search": "Paths were searched with the potential PET-MAD (PET-MAD-S 1.6, learned from r²SCAN without spin), with D3(BJ) added. From 12 choices of reacting atoms it relaxed 207 poses with the bonds half made, tried to climb from 34 of them to saddles, and drove the bonds from 20 other starts, and found 16 paths, repeats included. The choices were of these sorts: at the grafted Mo, with the molecule's hydrogen going straight to the Cl; at the grafted Mo, with the molecule's proton passed on by an OH bonded to one Si. A second learned potential made 161 further searches for saddles and relaxed 200 poses of the adsorbed gas. The path that is given began as the second potential's proposal. 3 of the lowest paths were then tried in DFT. The record gives one that runs downhill from the gas if there is one, and otherwise the lowest, preferring those without side reactions. Each saddle has a negative curvature in DFT, and was followed down on both sides. A lower path, or another reaction altogether, may exist. Any barrier between the gas and the path's start wasn't searched for in DFT.", "clusters": "A value “on a cluster” is the slab's in HSE06-D3(BJ), plus the named method's less HSE06-D3(BJ)'s on CH9Cl4MoO3Si, which is cut from each structure around the reacting atoms, with H on its 4 cut bonds. A gas is its own cluster. Those runs are our DFT code's, all-electron and scalar-relativistic, with the functionals in x2c-TZVPPall with added diffuse functions, and with no counterpoise correction. CCSD(T) is on restricted Hartree–Fock orbitals, with a frozen core and frozen natural orbitals, in x2c-TZVPPall, and MP2 adds the step to x2c-QZVPPall with diffuse functions, without extrapolating. Whatever the cluster leaves out, such as most of a molecule's binding by dispersion, stays the hybrid's. As a test of the cut, the change from r²SCAN+rVV10 to HSE06-D3(BJ) in the barrier differs by 0.02 eV between cluster and slab, or 2% of that value.", "zero_point_terms": "They are harmonic, from the vibrations of 15 atoms at and around the reacting bonds, with all the others held. Each is for r²SCAN+rVV10's own states, and needn't suit a method whose value is between others.", "warnings": "The optimiser's points go through the program's interface for dynamics, which can warn of a trajectory's energy whenever the search jumps to an unrelated structure. A real change of electronic state at a given structure shows against its single point, and is then listed as a doubt."}, "known_errors": ["This sort of step missed our check against measurements. Against 4 measured apparent activation energies, of silanes with silica's OH and of water with Al–CH₃, with zero-point terms added, r²SCAN+rVV10 was off by 0.27 eV on average (31% of their mean size), and too low in 2. On the same structures the error was 0.26 eV (30%) in HSE06-D3(BJ), 0.28 eV (33%) in rev-vdW-DF2, 0.48 eV (56%) in RPBE. Of 5 differences over 0.3 eV between those cases, r²SCAN+rVV10 had the right sign in 3, and was off by 0.45 eV (55%) on average. One reference was measured in supercritical CO₂, and one is our slope through two measured rates. No barrier of a metal precursor, or on a nitride, was checked. As a rough test of energies, one molecule's ligand exchanges in r²SCAN+rVV10 released this share of a whole cycle's measured heat, which includes the film's condensation: 72% for Al₂O₃.", "In 97 random steps of this kind, searched with one potential, a second search with twice the tries found a path more than 0.1 eV lower, or one with no barrier, in 16, where barriers averaged 0.9 eV. Three slower ones hadn't ended, and neither search can find a mechanism that wasn't among its routes.", "On our structures, mostly of non-metals, VASP's single points repeated 133 of r²SCAN+rVV10's barriers to 0.008 eV on average (1% of their mean size), and 159 reaction energies to 0.012 eV (1%). A finer k-mesh moved such values by under 0.01 eV on average (under 1%), and by 0.17 eV at most.", "Energies are electronic ones, extrapolated to no smearing, with no zero-point, thermal or entropy terms and no spin–orbit coupling. They hold for this slab and coverage, and the slab's size wasn't varied for this case."], "doubts": ["Some of these results are doubtful; see the notes after them."], "reacting_bonds": {"site_and_mechanism": "at the grafted Mo, with the molecule's proton passed on by an OH bonded to one Si", "bonds_to_form": ["Mo112–O118", "H122–O105", "H102–Cl113"], "bonds_to_break": ["O118–H122", "O105–H102"], "bonds_free_to_break_or_stay": ["Mo112–Cl113"]}, "outcome": "Two saddles were found on the path. The path's largest rise is from intermediate 1 to the products apart.", "values": [{"quantity": "barrier", "definition": "The energy of saddle 1 less that of intermediate 1. It's the path's largest rise from a minimum to a later saddle.", "eV": {"r²SCAN+rVV10": 0.73, "CCSD(T) on a cluster": 0.86, "HSE06-D3(BJ)": 0.77, "rev-vdW-DF2": 0.67, "RPBE": 0.67, "ωB97M-V on a cluster": 0.85}, "agreement": "The slab's 3 methods with dispersion span 0.10 eV, or 14% of r²SCAN+rVV10's value.", "zero_point_term_to_add_eV": {"r²SCAN+rVV10": -0.11}}, {"quantity": "saddle's energy from the gas", "definition": "The energy of saddle 1 less that of the reactants apart. It's negative where the saddle lies below the gas's level.", "eV": {"r²SCAN+rVV10": -0.49, "CCSD(T) on a cluster": -0.27, "HSE06-D3(BJ)": -0.25, "rev-vdW-DF2": -0.39, "RPBE": 0.48, "ωB97M-V on a cluster": -0.25}, "agreement": "The slab's 3 methods with dispersion agree on the sign, and span 0.24 eV, or 49% of r²SCAN+rVV10's value. RPBE, without dispersion, has the opposite sign to r²SCAN+rVV10.", "zero_point_term_to_add_eV": {"r²SCAN+rVV10": -0.01}}, {"quantity": "reverse barrier", "definition": "The energy of saddle 1 less that of the path's end. It's the largest such rise on the way back from the path's end.", "eV": {"r²SCAN+rVV10": 0.05, "CCSD(T) on a cluster": 0.09, "HSE06-D3(BJ)": 0.06, "rev-vdW-DF2": 0.06, "RPBE": 0.17, "ωB97M-V on a cluster": 0.07}, "agreement": "The slab's 3 methods with dispersion span 0.01 eV.", "zero_point_term_to_add_eV": {"r²SCAN+rVV10": 0.03}}, {"quantity": "largest rise", "definition": "Each method's own largest rise from one state to a later one, between the reactants and the products, among the states that it calculated. In r²SCAN+rVV10 it's from intermediate 1 to the products apart.", "eV": {"r²SCAN+rVV10": 1.31, "CCSD(T) on a cluster": 1.2, "HSE06-D3(BJ)": 1.25, "rev-vdW-DF2": 1.16, "RPBE": 0.67, "ωB97M-V on a cluster": 1.25}, "agreement": "The slab's 3 methods with dispersion span 0.15 eV, or 11% of r²SCAN+rVV10's value.", "zero_point_term_to_add_eV": {"r²SCAN+rVV10": -0.19}}, {"quantity": "adsorption energy", "definition": "The energy of intermediate 1 less that of the reactants apart. It's negative where the gas binds, before it reacts. Only places near the reacting sites were searched.", "eV": {"r²SCAN+rVV10": -1.21, "CCSD(T) on a cluster": -1.13, "HSE06-D3(BJ)": -1.02, "rev-vdW-DF2": -1.06, "RPBE": -0.19, "ωB97M-V on a cluster": -1.1}, "agreement": "The slab's 3 methods with dispersion agree on the sign, and span 0.19 eV, or 16% of r²SCAN+rVV10's value. RPBE, without dispersion, has the same sign as r²SCAN+rVV10.", "zero_point_term_to_add_eV": {"r²SCAN+rVV10": 0.09}}, {"quantity": "reaction energy", "definition": "The energy of the products apart less that of the reactants apart. It's negative where the step releases energy. The surface after was relaxed from this path's end, and may not be in its lowest form.", "eV": {"r²SCAN+rVV10": 0.1, "CCSD(T) on a cluster": 0.07, "HSE06-D3(BJ)": 0.22, "rev-vdW-DF2": 0.1, "RPBE": 0.28, "ωB97M-V on a cluster": 0.15}, "agreement": "The slab's 3 methods with dispersion agree on the sign, and span 0.12 eV. RPBE, without dispersion, has the same sign as r²SCAN+rVV10.", "zero_point_term_to_add_eV": {"r²SCAN+rVV10": -0.1}}, {"quantity": "reaction energy to the lowest product found", "definition": "The same equation's energy, to the lowest product of a separate search over sites and conformers, which a learned potential proposed and DFT relaxed. No path to that product was calculated. This case's series take this value. Its route or site, before it relaxed: at the grafted Mo, with the molecule's hydrogen going straight to the Cl. In it Mo112 is bonded to O118, O98, Cl114, O105, Cl116 and Cl115; O118 is bonded to C117 and Mo112.", "eV": {"r²SCAN+rVV10": -0.53, "HSE06-D3(BJ)": -0.31, "rev-vdW-DF2": -0.46, "RPBE": 0.09}, "agreement": "The slab's 3 methods with dispersion agree on the sign, and span 0.22 eV, or 42% of r²SCAN+rVV10's value. RPBE, without dispersion, has the opposite sign to r²SCAN+rVV10."}, {"quantity": "reaction energy before anything leaves", "definition": "The energy of the path's end less that of the reactants apart.", "eV": {"r²SCAN+rVV10": -0.54, "CCSD(T) on a cluster": -0.36, "HSE06-D3(BJ)": -0.31, "rev-vdW-DF2": -0.45, "RPBE": 0.31, "ωB97M-V on a cluster": -0.31}, "agreement": "The slab's 3 methods with dispersion agree on the sign, and span 0.23 eV, or 43% of r²SCAN+rVV10's value. RPBE, without dispersion, has the opposite sign to r²SCAN+rVV10.", "zero_point_term_to_add_eV": {"r²SCAN+rVV10": -0.04}}, {"quantity": "desorption energy of what leaves", "definition": "The energy of the products apart less that of the path's end. It includes the surface's relaxation afterwards, and no barrier to it was searched for.", "eV": {"r²SCAN+rVV10": 0.64, "CCSD(T) on a cluster": 0.43, "HSE06-D3(BJ)": 0.53, "rev-vdW-DF2": 0.55, "RPBE": -0.03, "ωB97M-V on a cluster": 0.47}, "agreement": "The slab's 3 methods with dispersion agree on the sign, and span 0.11 eV, or 17% of r²SCAN+rVV10's value.", "zero_point_term_to_add_eV": {"r²SCAN+rVV10": -0.06}}], "rate_constants": {"about": "log₁₀ of rates in s⁻¹ over one saddle at one site, by harmonic transition-state theory. Each takes its method's energies, and r²SCAN+rVV10's quantum vibrations of the atoms that the zero-point terms cover, with those under 50 cm⁻¹ raised to that. The spread is that of the methods with dispersion. It isn't the whole error, since tunnelling, other paths, anharmonic motion and the other atoms' entropy are left out. None is given where a barrier is too low for the theory, or from a molecule that the method binds by under 3kT. They haven't been checked against measurements, and aren't rates of growth or etching.", "tables": [{"of": "From the gas over saddle 1. It's for a free site and an ideal gas at 1 Torr, and holds while adsorbed molecules mostly desorb again. None is given where they would mostly fill the site. The products lie above this saddle, so the whole step can be far slower.", "rates": [{"celsius": 200, "log10_per_second": {"r²SCAN+rVV10": null, "CCSD(T) on a cluster": 3.1, "HSE06-D3(BJ)": 2.9, "rev-vdW-DF2": 4.3, "RPBE": -4.9, "ωB97M-V on a cluster": 2.9}}, {"celsius": 300, "log10_per_second": {"r²SCAN+rVV10": 4.5, "CCSD(T) on a cluster": 2.6, "HSE06-D3(BJ)": 2.4, "rev-vdW-DF2": 3.6, "RPBE": -4.0, "ωB97M-V on a cluster": 2.4}, "spread_in_decades": 2.1}, {"celsius": 400, "log10_per_second": {"r²SCAN+rVV10": 3.8, "CCSD(T) on a cluster": 2.2, "HSE06-D3(BJ)": 2.1, "rev-vdW-DF2": 3.1, "RPBE": -3.4, "ωB97M-V on a cluster": 2.1}, "spread_in_decades": 1.7}]}, {"of": "From intermediate 1 over saddle 1. The molecule can desorb instead, so this doesn't rank gases by how readily they react. The products lie above this saddle, so the whole step can be far slower.", "rates": [{"celsius": 100, "log10_per_second": {"r²SCAN+rVV10": 4.0, "CCSD(T) on a cluster": 2.2, "HSE06-D3(BJ)": 3.5, "rev-vdW-DF2": 4.8, "RPBE": 4.8, "ωB97M-V on a cluster": 2.3}, "spread_in_decades": 2.6}, {"celsius": 200, "log10_per_second": {"r²SCAN+rVV10": 5.8, "CCSD(T) on a cluster": 4.4, "HSE06-D3(BJ)": 5.4, "rev-vdW-DF2": 6.4, "RPBE": null, "ωB97M-V on a cluster": 4.5}, "spread_in_decades": 2.0}, {"celsius": 300, "log10_per_second": {"r²SCAN+rVV10": 6.9, "CCSD(T) on a cluster": 5.8, "HSE06-D3(BJ)": 6.6, "rev-vdW-DF2": 7.4, "RPBE": null, "ωB97M-V on a cluster": 5.8}, "spread_in_decades": 1.6}, {"celsius": 400, "log10_per_second": {"r²SCAN+rVV10": 7.8, "CCSD(T) on a cluster": 6.8, "HSE06-D3(BJ)": 7.5, "rev-vdW-DF2": 8.2, "RPBE": null, "ωB97M-V on a cluster": 6.8}, "spread_in_decades": 1.4}]}, {"of": "Backwards from the path's end over saddle 1. The molecule can desorb instead, so this doesn't rank gases by how readily they react.", "rates": [{"celsius": 100, "log10_per_second": {"r²SCAN+rVV10": 11.2, "CCSD(T) on a cluster": 10.7, "HSE06-D3(BJ)": 11.1, "rev-vdW-DF2": 11.1, "RPBE": null, "ωB97M-V on a cluster": 11.0}, "spread_in_decades": 0.5}, {"celsius": 200, "log10_per_second": {"r²SCAN+rVV10": 11.5, "CCSD(T) on a cluster": 11.0, "HSE06-D3(BJ)": 11.4, "rev-vdW-DF2": 11.4, "RPBE": null, "ωB97M-V on a cluster": 11.3}, "spread_in_decades": 0.5}, {"celsius": 300, "log10_per_second": {"r²SCAN+rVV10": 11.6, "CCSD(T) on a cluster": 11.2, "HSE06-D3(BJ)": 11.6, "rev-vdW-DF2": 11.5, "RPBE": null, "ωB97M-V on a cluster": 11.5}, "spread_in_decades": 0.4}, {"celsius": 400, "log10_per_second": {"r²SCAN+rVV10": 11.7, "CCSD(T) on a cluster": 11.4, "HSE06-D3(BJ)": 11.7, "rev-vdW-DF2": 11.7, "RPBE": null, "ωB97M-V on a cluster": 11.6}, "spread_in_decades": 0.3}]}]}, "notes": ["Where two minima follow each other on the path, the saddle between them wasn't located. They can differ in conformation or in bonding."], "states": {"about": "All of these are r²SCAN+rVV10's, unless a key names another method. An atom's number is its place in the cell, and a bonded neighbour is any atom within about 1.3 times the sum of the covalent radii, which at a saddle can be a mere contact. Energies count from the surface before the step, with any arriving gas far away. An imaginary wavenumber is from DFT's curvature along a direction that the optimiser's model gave, so its size is a lower limit. Stiff vibrations are the harmonic ones above 1300 cm⁻¹, of the atoms around the reacting bonds alone. Atoms' moments are Hirshfeld's. A slab's gap and edges are those of the whole thin slab at its k-points, surface states and underside included, so they aren't the material's own. Where a molecule has no bound empty level, its LUMO is a state of its box. The dipole is the whole cell's, and is positive where its positive end is on top.", "in_order": [{"state": "the surface before the step", "is": "a minimum", "lengths_Å": {"H102–Cl113": 2.35, "O105–H102": 0.97, "Mo112–Cl113": 2.39}, "stiff_vibrations_per_cm": [3707], "bonded_neighbours_Å": {"H102": "O105 0.97", "O105": "H102 0.97, Si81 1.62", "Mo112": "O98 1.79, Cl115 2.25, Cl116 2.25, Cl114 2.29, Cl113 2.39", "Cl113": "Mo112 2.39"}, "bader_charges_e": {"H102": 0.62, "O105": -1.46, "Mo112": 2.23, "Cl113": -0.56}, "moments_muB": {"cell": 1.0, "Mo112": 0.78}, "gap_eV": {"r²SCAN+rVV10": 0.9, "HSE06-D3(BJ)": 2.12}, "band_edges_from_the_vacuum_eV": {"r²SCAN+rVV10": {"highest_filled": -6.77, "lowest_empty": -5.87}, "HSE06-D3(BJ)": {"highest_filled": -7.68, "lowest_empty": -5.55}}, "dipole_e_Å": -0.21}, {"state": "the arriving gas", "is": "a molecule of CH₄O", "lengths_Å": {"O118–H122": 0.96}, "stiff_vibrations_per_cm": [1376, 1474, 1495, 1508, 2990, 3036, 3114, 3831], "bonded_neighbours_Å": {"O118": "H122 0.96, C117 1.42", "H122": "O118 0.96"}, "bader_charges_e": {"O118": -1.11, "H122": 0.56}, "homo_lumo_gap_eV": {"r²SCAN+rVV10": 6.43, "HSE06-D3(BJ)": 7.07}}, {"state": "the path's start", "is": "a minimum", "energy_eV": -1.21, "lengths_Å": {"Mo112–O118": 2.2, "H122–O105": 1.99, "H102–Cl113": 2.23, "O118–H122": 0.98, "O105–H102": 0.97, "Mo112–Cl113": 2.42}}, {"state": "intermediate 1", "is": "a minimum", "energy_eV": -1.21, "lengths_Å": {"Mo112–O118": 2.21, "H122–O105": 2.1, "H102–Cl113": 2.25, "O118–H122": 0.98, "O105–H102": 0.97, "Mo112–Cl113": 2.41}, "bonded_neighbours_Å": {"H102": "O105 0.97", "O105": "H102 0.97, Si81 1.63", "Mo112": "O98 1.84, O118 2.21, Cl116 2.27, Cl114 2.28, Cl115 2.32, Cl113 2.41", "Cl113": "Mo112 2.41", "O118": "H122 0.98, C117 1.44, Mo112 2.21", "H122": "O118 0.98"}, "bader_charges_e": {"H102": 0.62, "O105": -1.46, "Mo112": 2.32, "Cl113": -0.58, "O118": -1.18, "H122": 0.64}, "moments_muB": {"cell": 1.0, "Mo112": 0.79}, "gap_eV": {"r²SCAN+rVV10": 0.87, "HSE06-D3(BJ)": 2.09}, "dipole_e_Å": -0.22}, {"state": "saddle 1", "is": "a saddle", "energy_eV": -0.49, "lengths_Å": {"Mo112–O118": 1.91, "H122–O105": 0.98, "H102–Cl113": 1.72, "O118–H122": 2.2, "O105–H102": 1.09, "Mo112–Cl113": 2.55}, "angles_deg": {"H122–O118–Mo112": 115, "Cl113–Mo112–O118": 85, "O118–H122–O105": 127, "H102–O105–H122": 105, "O105–H102–Cl113": 174, "Mo112–Cl113–H102": 93}, "imaginary_wavenumber_per_cm": 27, "bonded_neighbours_Å": {"H102": "O105 1.09", "O105": "H122 0.98, H102 1.09, Si81 1.72", "Mo112": "O98 1.90, O118 1.91, Cl115 2.29, Cl114 2.30, Cl116 2.38, Cl113 2.55", "Cl113": "Mo112 2.55", "O118": "C117 1.42, Mo112 1.91", "H122": "O105 0.98"}, "bader_charges_e": {"H102": 0.61, "O105": -1.38, "Mo112": 2.35, "Cl113": -0.59, "O118": -1.06, "H122": 0.68}, "moments_muB": {"cell": 1.0, "Mo112": 0.8}, "gap_eV": {"r²SCAN+rVV10": 0.59, "HSE06-D3(BJ)": 1.82}, "dipole_e_Å": -0.51}, {"state": "intermediate 2", "is": "a minimum", "energy_eV": -0.5, "lengths_Å": {"Mo112–O118": 1.84, "H122–O105": 0.98, "H102–Cl113": 1.69, "O118–H122": 2.8, "O105–H102": 1.11, "Mo112–Cl113": 2.54}}, {"state": "saddle 2", "is": "a saddle", "energy_eV": -0.49, "lengths_Å": {"Mo112–O118": 1.84, "H122–O105": 0.98, "H102–Cl113": 1.66, "O118–H122": 2.68, "O105–H102": 1.13, "Mo112–Cl113": 2.57}, "angles_deg": {"H122–O118–Mo112": 113, "Cl113–Mo112–O118": 86, "O118–H122–O105": 114, "H102–O105–H122": 110, "O105–H102–Cl113": 180, "Mo112–Cl113–H102": 94}, "imaginary_wavenumber_per_cm": 52, "bonded_neighbours_Å": {"H102": "O105 1.13, Cl113 1.66", "O105": "H122 0.98, H102 1.13, Si81 1.72", "Mo112": "O118 1.84, O98 1.94, Cl115 2.30, Cl116 2.33, Cl114 2.34, Cl113 2.57", "Cl113": "H102 1.66, Mo112 2.57", "O118": "C117 1.41, Mo112 1.84", "H122": "O105 0.98"}, "bader_charges_e": {"H102": 0.6, "O105": -1.38, "Mo112": 2.35, "Cl113": -0.59, "O118": -1.04, "H122": 0.67}, "moments_muB": {"cell": 1.0, "Mo112": 0.81}, "gap_eV": {"r²SCAN+rVV10": 0.71, "HSE06-D3(BJ)": 1.96}, "dipole_e_Å": -0.51}, {"state": "the path's end", "is": "a minimum", "energy_eV": -0.54, "lengths_Å": {"Mo112–O118": 1.83, "H122–O105": 0.97, "H102–Cl113": 1.43, "O118–H122": 2.72, "O105–H102": 1.4, "Mo112–Cl113": 2.72}, "stiff_vibrations_per_cm": [1379, 1441, 1465, 1474, 2998, 3072, 3115, 3674], "bonded_neighbours_Å": {"H102": "Cl113 1.43", "O105": "H122 0.97, Si81 1.67", "Mo112": "O118 1.83, O98 1.94, Cl115 2.27, Cl116 2.32, Cl114 2.35, Cl113 2.72", "Cl113": "H102 1.43, Mo112 2.72", "O118": "C117 1.41, Mo112 1.83", "H122": "O105 0.97"}, "bader_charges_e": {"H102": 0.5, "O105": -1.4, "Mo112": 2.33, "Cl113": -0.49, "O118": -1.03, "H122": 0.64}, "moments_muB": {"cell": 1.0, "Mo112": 0.8}, "gap_eV": {"r²SCAN+rVV10": 0.96, "HSE06-D3(BJ)": 2.22}, "dipole_e_Å": -0.32}, {"state": "the surface after the step", "is": "a minimum", "lengths_Å": {"Mo112–O118": 1.8, "H122–O105": 0.96, "O118–H122": 2.1}, "stiff_vibrations_per_cm": [1451, 1462, 1483, 3029, 3122, 3149, 3790], "bonded_neighbours_Å": {"O105": "H122 0.96, Si81 1.62", "Mo112": "O118 1.80, O98 1.93, Cl115 2.26, Cl116 2.27, Cl114 2.32", "O118": "C117 1.43, Mo112 1.80", "H122": "O105 0.96"}, "bader_charges_e": {"O105": -1.44, "Mo112": 2.31, "O118": -1.02, "H122": 0.61}, "moments_muB": {"cell": 1.0, "Mo112": 0.8}, "gap_eV": {"r²SCAN+rVV10": 0.84, "HSE06-D3(BJ)": 2.12}, "band_edges_from_the_vacuum_eV": {"r²SCAN+rVV10": {"highest_filled": -6.21, "lowest_empty": -5.37}, "HSE06-D3(BJ)": {"highest_filled": -7.19, "lowest_empty": -5.07}}, "dipole_e_Å": -0.02}, {"state": "the leaving gas", "is": "a molecule of HCl", "lengths_Å": {"H102–Cl113": 1.28}, "stiff_vibrations_per_cm": [2969], "bonded_neighbours_Å": {"H102": "Cl113 1.28", "Cl113": "H102 1.28"}, "bader_charges_e": {"H102": 0.29, "Cl113": -0.29}, "homo_lumo_gap_eV": {"r²SCAN+rVV10": 7.77, "HSE06-D3(BJ)": 8.29}}]}, "structures": {"about": "Positions in Å of the reacting groups and the atoms that hold them, with the vacuum along +z. The slab is periodic in its plane, so two bonded atoms may be printed a cell apart. The minima and saddles are r²SCAN+rVV10's.", "the path's start": "Si81 5.07 12.27 12.78; O98 1.29 11.20 13.84; H102 4.40 12.11 14.89; O105 4.82 11.54 14.22; Mo112 1.10 11.01 15.66; Cl113 2.61 12.87 15.98; Cl114 1.43 10.49 17.86; Cl115 -0.22 9.14 15.35; Cl116 -0.70 12.35 15.98; C117 3.18 8.54 16.13; O118 2.85 9.71 15.35; H119 2.25 8.03 16.33; H120 3.85 7.92 15.54; H121 3.66 8.84 17.06; H122 3.63 10.09 14.90", "saddle 1": "Si81 5.09 12.25 12.68; O98 1.35 11.25 13.78; H102 4.11 12.11 14.88; O105 4.80 11.56 14.23; Mo112 1.33 10.88 15.64; Cl113 2.91 12.86 15.85; Cl114 1.41 10.70 17.93; Cl115 -0.01 9.04 15.33; Cl116 -0.52 12.36 15.87; C117 3.13 8.54 16.15; O118 2.92 9.82 15.56; H119 2.46 7.81 15.70; H120 4.17 8.25 15.98; H121 2.92 8.61 17.22; H122 4.53 10.62 14.31", "saddle 2": "Si81 5.08 12.25 12.67; O98 1.38 11.24 13.78; H102 4.06 11.97 14.90; O105 4.80 11.50 14.19; Mo112 1.22 10.79 15.67; Cl113 2.97 12.66 15.95; Cl114 1.12 10.43 17.98; Cl115 -0.30 9.13 15.21; Cl116 -0.41 12.43 15.94; C117 3.21 8.58 16.41; O118 2.65 9.63 15.66; H119 2.77 7.65 16.05; H120 4.29 8.56 16.26; H121 2.96 8.73 17.47; H122 4.70 10.53 14.18", "the path's end": "Si81 5.08 12.26 12.71; O98 1.34 11.21 13.83; H102 3.92 12.09 15.10; O105 4.83 11.54 14.20; Mo112 1.15 10.70 15.69; Cl113 3.01 12.65 16.04; Cl114 1.02 10.28 18.00; Cl115 -0.39 9.11 15.18; Cl116 -0.31 12.47 16.03; C117 3.70 9.26 16.59; O118 2.69 9.71 15.72; H119 4.09 8.33 16.18; H120 4.50 10.00 16.65; H121 3.26 9.11 17.58; H122 4.75 10.57 14.18"}, "notes_on_the_results": {"doubts": ["At saddle 1 none of the step's own bonds is clearly forming or breaking: each is either well beyond a bond's length or little changed by the unstable mode, in which H119 moves most. So it's either a very loose saddle or that of another motion on the way, such as a group's turning. Values that rest on it are this path's, and a better path may lie lower.", "This path's product lies 0.6 eV above the lowest that was found in r²SCAN+rVV10, so the rise to it is this path's alone, and the step's may be far lower."]}, "run_times": ["search for the lowest product with the learned potential PET-MAD and D3(BJ), 2 runs (118 to 122 atoms): 513 to 544 s each on 16 vCPUs (AMD EPYC).", "first guesses at the step's saddles with the learned potential PET-MAD and D3(BJ), 2 runs (118 to 122 atoms): 326 to 398 s each on 16 vCPUs (AMD EPYC).", "relaxations with a learned potential, and not DFT, 3 runs (116 to 122 atoms): 39 to 45 s each on one shared H100.", "checks of the proposed structures with the learned potential PET-MAD and D3(BJ), 3 runs (118 to 122 atoms): 42 to 774 s each on 8 vCPUs (AMD EPYC).", "r²SCAN+rVV10 relaxation in our DFT code, with the learned potential PET-MAD choosing the steps, 16 runs (112 to 122 atoms): 25 to 767 s each on 16 vCPUs (AMD EPYC, Intel Xeon).", "r²SCAN+rVV10 single point in our DFT code, with a search for lower electronic states, 22 runs (112 to 122 atoms): 40 to 439 s each on 16 vCPUs (AMD EPYC, AMD EPYC 9755, Intel Xeon).", "r²SCAN+rVV10 relaxation of a molecule in our DFT code, with the learned potential PET-MAD choosing the steps, 3 runs (2 to 6 atoms): 16 to 64 s each on 8 vCPUs (AMD EPYC, Intel Xeon).", "r²SCAN+rVV10 single point of a molecule in our DFT code, with a search for lower electronic states, 3 runs (2 to 6 atoms): 18 to 63 s each on 8 vCPUs (AMD EPYC, Intel Xeon).", "search for the step's paths with the learned potential PET-MAD and D3(BJ) (122 atoms): 4,549 s on 16 vCPUs (AMD EPYC).", "searches for saddles and their ends with a learned potential, and not DFT, 3 runs (122 atoms): 35 to 301 s each on one shared H100.", "turning groups about their bonds, with no energies: 3 s on 4 vCPUs (AMD EPYC).", "r²SCAN+rVV10 search for saddles and their ends in our DFT code, with the learned potential PET-MAD choosing the steps (122 atoms): 12,029 s on 16 vCPUs (AMD EPYC 9755).", "rev-vdW-DF2 single point in our DFT code, with a search for lower electronic states, 2 runs (116 to 120 atoms): 110 to 261 s each on 16 vCPUs (AMD EPYC, Intel Xeon).", "RPBE single point in our DFT code, with a search for lower electronic states, 2 runs (116 to 120 atoms): 54 to 99 s each on 16 vCPUs (AMD EPYC).", "HSE06-D3(BJ) single point in our DFT code, with a search for lower electronic states (120 atoms): 774 s on 16 vCPUs (Intel Xeon).", "ωB97M-V single point in our DFT code, with a search for lower electronic states (120 atoms): 1,779 s on 16 vCPUs (Intel Xeon).", "rev-vdW-DF2 single point of a molecule in our DFT code, with a search for lower electronic states, 2 runs (2 to 6 atoms): 13 to 19 s each on 8 vCPUs (AMD EPYC, Intel Xeon).", "RPBE single point of a molecule in our DFT code, with a search for lower electronic states, 2 runs (2 to 6 atoms): 7 to 10 s each on 8 vCPUs (AMD EPYC, Intel Xeon).", "HSE06-D3(BJ) single point of a molecule in our DFT code, with a search for lower electronic states, 2 runs (2 to 6 atoms): 14 to 25 s each on 8 vCPUs (AMD EPYC, Intel Xeon).", "HSE06-D3(BJ) single point in our DFT code, with a search for lower electronic states (116 atoms): 17 s on one H200.", "rev-vdW-DF2 single points on 5 structures in our DFT code, with a search for lower electronic states (122 atoms): 773 s on 16 vCPUs (Intel Xeon).", "RPBE single points on 5 structures in our DFT code, with a search for lower electronic states (122 atoms): 541 s on 16 vCPUs (Intel Xeon).", "HSE06-D3(BJ) single points on 5 structures in our DFT code, with a search for lower electronic states (122 atoms): 2,155 s on 16 vCPUs (AMD EPYC).", "r²SCAN+rVV10 force constants by finite differences in our DFT code, 6 runs (116 to 122 atoms): 1,350 to 3,347 s each on 16 vCPUs (AMD EPYC, Intel Xeon).", "r²SCAN+rVV10 force constants by finite differences in our DFT code, 2 runs (2 to 6 atoms): 47 to 66 s each on 8 vCPUs (AMD EPYC, Intel Xeon).", "single points of a molecule or a capped cluster in HSE06-D3(BJ), ωB97M-V, r²SCAN+rVV10, in a triple-zeta basis, in our DFT code, 8 runs (2 to 19 atoms): 7 to 287 s each on 8 vCPUs (Intel Xeon).", "CCSD(T) of a molecule or a capped cluster in a triple-zeta basis, with MP2 in a quadruple-zeta one, in our DFT code (13 atoms): 1,195 s on 16 vCPUs (Intel Xeon).", "CCSD(T) of a molecule or a capped cluster in a triple-zeta basis, with MP2 in a quadruple-zeta one, in our DFT code, 2 runs (2 to 6 atoms): 8 to 22 s each on 8 vCPUs (Intel Xeon).", "CCSD(T) of a molecule or a capped cluster in a triple-zeta basis, with MP2 in a quadruple-zeta one, in our DFT code, 5 runs (17 to 19 atoms): 1,263 to 7,271 s each on 32 vCPUs (AMD EPYC 9755, Intel Xeon)."]}